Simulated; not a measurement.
{"formula": "RbAuI3", "space_group": "C2/m", "property": "relaxed structure and ground state", "method": {"name": "r²SCAN+D3", "program": "dft", "in_general": "The crystal is relaxed with density functional theory in a plane-wave PAW code, using r²SCAN+D3, with spin. That is r²SCAN, a meta-GGA functional, with the D3(BJ) correction for dispersion forces. DFT starts from a learned potential's guess (PET-MAD or PET-OMat) where that lies near the starting structure, and from the starting structure too where the guess goes far. A few collinear magnetic orders are tried wherever a moment survives, and the relaxation keeps the starting symmetry unless such an order lowers it. All this is at 0 K, for perfectly ordered crystals, without zero-point energy, spin–orbit coupling or a Hubbard U. D3 adds an attraction between pairs of atoms, whose strength goes by their elements and their numbers of neighbours. It is used with Becke–Johnson damping and without its three-body term. D4 has one, but its pair terms differ too, since they depend on charges and have other fitted numbers. In the binding between layers, chains or molecules, that difference outweighed the triples in about half of 38 crystals that we compared. For some elements the pairs' strength can change abruptly with the number of neighbours, which put steps of up to 75 meV per atom in the energies of their measured crystals as we scaled the cells. Such steps turned up with Cr, Mn, Fe, Co, Ni, Ge, Mo, Tc, Ru, Pd, In, Sn, W, Re, Tl and Pb, though seldom with some of them.", "caveats": ["Spin–orbit coupling, which is left out, may narrow this gap. In our tests on 207 iodides, pooled over methods from PBE and r²SCAN to hybrids and G₀W₀, it took 0.2 eV off the gap in the median, and up to 0.5."]}, "values": {"volume_Å3_per_atom": 40.29, "density_g_per_cm3": 5.47, "formation_energy_eV_per_atom": -0.762, "band_gap_eV": 0.67, "least_direct_gap_eV": 0.74, "magnetic_order": "none"}, "structure": {"cell": {"a": 13.393, "b": 7.928, "c": 8.649, "beta": 118.65}, "sites": [["Rb", "4i", 0.225, 0, 0.7222], ["Au", "2a", 0, 0, 0], ["Au", "2d", 0, 0.5, 0.5], ["I", "4i", 0.2211, 0, 0.1442], ["I", "8j", 0.0378, 0.2628, 0.3133]], "relaxed_in": "r²SCAN+D3", "starting_structure": "a measured one from the Crystallography Open Database", "before_relaxation": {"space_group": "C2/m", "cell": {"a": 13.594, "b": 7.932, "c": 8.725, "beta": 119.74}, "sites": [["Rb", "4i", 0.2328, 0, 0.7357], ["Au", "2a", 0, 0, 0], ["Au", "2d", 0, 0.5, 0.5], ["I", "4i", 0.2172, 0, 0.1493], ["I", "8j", 0.0357, 0.2656, 0.3177]]}}, "measured": ["Measured at 295 K: a = 13.594 Å, b = 7.932 Å, c = 8.725 Å and β = 119.74° (Matsushita et al., Acta Crystallographica E, 2005; COD 2206809). The relaxed volume is 1.3% smaller. In the measured cell, the relaxed fractional coordinates put every atom within 0.12 Å of its measured place."], "notes_on_the_results": {"notes": ["Relaxed RbAuI₃: space group C2/m, 10 atoms in the primitive cell, 40.29 Å³ per atom, 5.47 g/cm³", "Neighbours: Rb has 9 I at 3.68 to 4.09 Å. Au1 has 6 I (2 at 2.60 and 4 at 3.26 Å, the nearest two 180° apart). Au2 has 6 I (4 at 2.68 and 2 at 3.52 Å) [AuI₄ square]. I1 has 2 Au at 2.60 and 3.52 Å and 3 Rb (1 at 3.68 and 2 at 4.09 Å). I2 has 2 Au at 2.68 and 3.26 Å (162° apart) and 3 Rb (1 at 3.82, 1 at 3.83 and 1 at 3.97 Å).", "Formation energy: −0.762 eV per atom, from bcc Rb (space group Im-3m), fcc Au (space group Fm-3m) and solid I₂ (space group Cmce).", "Magnetism: no moments survive from a start with parallel spins.", "Band gap (r²SCAN+D3): 0.67 eV, indirect, from a point near k = (0.73, 0, −0.48) to a point near k = (0, 0.5, 0). The least direct gap is 0.74 eV, at a point near k = (0, 0.5, 0). Spin–orbit coupling, which is left out, may narrow this gap. In our tests on 207 iodides, pooled over methods from PBE and r²SCAN to hybrids and G₀W₀, it took 0.2 eV off the gap in the median, and up to 0.5. Here k is in the reciprocal axes of the conventional cell."]}, "run_times": {"this_calculation": ["r²SCAN+D3 single point, 2 runs (10 atoms): 24 s (24 k-points, spin-polarised) and 29 s (128 k-points) on 4 vCPUs (Intel Xeon).", "r²SCAN+D3 relaxation, 2 runs (10 atoms): 23 s (48 k-points, 8 steps) and 36 s (100 k-points, 5 steps) on 16 vCPUs (Intel Xeon).", "r²SCAN+D3 single point with band energies, 2 runs (10 atoms, 60 k-points): 8 s (bands at 49 k-points) and 10 s (bands at 118 k-points) on 16 vCPUs (AMD EPYC).", "r²SCAN+D3 single point with band energies (10 atoms, 60 k-points, bands at 15 k-points): 19 s on 4 vCPUs (Intel Xeon).", "s-dftd3, D3 dispersion energies at several volumes (10 atoms): 2 s on 4 vCPUs (Intel Xeon).", "Together these used 25 vCPU-minutes."]}}